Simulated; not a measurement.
{"material": "amorphous Si₇₀La₃₀ oxide", "family": "silicate glasses and oxynitrides", "design": {"base": "Si", "second": "La", "second_percent": 30, "third": null, "third_percent": 0, "fourth": null, "fourth_percent": 0, "nitrogen": 0}, "nominal_atomic_percent": {"La": 10.53, "O": 64.91, "Si": 24.56}, "method": "One cell of this glass, which learned potentials quenched from the melt and DFT then relaxed. One cell's values scatter about the glass's. Springs kept the hot anions from pairing. So fast a quench leaves more disorder than a real glass has, and the composition may really crystallise or unmix. VASP then calculated the cells in r²SCAN+rVV10 at one k-point, without spin. A cell counts as relaxed if no force is over 0.15 eV/Å. A learned potential proposes how the ions follow a strain or a field, and directions in which it slides are pinned. That can leave one cell's modulus a fifth too high. The moduli are Voigt's averages, an upper bound. Neighbours are counted within 1.32 times the cation's usual distance to its three nearest anions, and their means are over the cations. The mean bond length averages each kind of bond's median. The formation energy is from the elements' crystals and molecules, whose runs had their own cutoff and k-meshes, with no correction. The electrons' responses are plain r²SCAN's. The spectrum is of independent electrons on a finer mesh, with the empty bands raised by HSE06's shift. Tauc's line is fitted where α is 30,000 to 200,000 per cm, and no gap is given where it ends well below the cells' lowest transitions. The index is at 633 nm, from ε∞ in a finite field, with that spectrum's dispersion.", "check_against_measurements": {"summary": "Against measurements on dense films and bulk glasses of oxides and oxynitrides, this method's mean error, and its root-mean-square error in a change, were: density 1% low and 5% (45 cases); Young's modulus 18% low and 21% (29 cases); index 1% high and 3% (34 cases); dielectric constant κ 3% low and 37% (76 cases); Tauc gap 13% low and 23% (31 cases, and 1 with no value). Over amorphous materials of all sorts, they were 1% high and 2% for 50 bond lengths, and 1% high and 13% for 53 coordination numbers. No formation energy or thermal conductivity was compared.", "properties": {"density": {"bar": "met", "least_change_taken_as_resolved": "12%"}, "Young's modulus": {"bar": "missed, with an error in a change of 21% (23% among films), against a bar of 11% and 64% for predicting no change", "least_change_taken_as_resolved": "26%"}, "refractive index": {"bar": "missed, with an error in a change of 4.1% among films, against a bar of 3.5% and 19% for predicting no change", "least_change_taken_as_resolved": "7%"}, "dielectric constant κ": {"bar": "missed, with an error in a change of 37% (45% among films), against a bar of 15% and 90% for predicting no change", "least_change_taken_as_resolved": "57%"}, "Tauc gap": {"bar": "missed, with an error in a change of 23%, against a bar of 9% and 39% for predicting no change", "least_change_taken_as_resolved": "26%"}, "mean bond length": {"bar": "missed, with an error in a change of 2.7% among films, against a bar of 2% and 22% for predicting no change", "least_change_taken_as_resolved": "4%"}, "mean coordination number": {"bar": "missed, with an error in a change of 13% (15% among films), against a bar of 10% and 69% for predicting no change", "least_change_taken_as_resolved": "17%"}}}, "known_limit": "In the comparison with measurements, five of nine films with much La or Zr had a calculated κ of 1.6 to 1.8 times the measured one, though two of LaLuO₃ had a third too little. So a rise in κ that comes from adding either may not be real.", "atoms_in_the_cell": {"La": 12, "O": 66, "Si": 24}, "density_g_per_cm3": 3.92, "youngs_modulus_gpa": 68.155, "mean_coordination": 5.083, "mean_bond_length_angstrom": 2.052, "formation_energy_ev_per_atom": -3.269, "bulk_modulus_gpa": 53.088, "shear_modulus_gpa": 26.498, "failures": [], "structure_from_the_learned_potential": {"cubic_cell_side_angstrom": 11.311, "positions_angstrom": {"La": [[10.164, 7.998, 4.33], [4.103, 4.816, 0.938], [5.342, 1.908, 4.97], [9.714, 1.623, 10.529], [1.403, 3.577, 4.0], [3.452, 10.806, 7.14], [10.305, 10.482, 7.563], [1.954, 6.307, 6.601], [6.551, 7.568, 7.393], [7.206, 5.994, 3.574], [1.717, 11.059, 11.283], [9.915, 6.42, 9.354]], "O": [[3.072, 1.946, 3.809], [8.179, 3.02, 1.07], [4.766, 8.58, 9.319], [6.547, 10.286, 9.973], [2.218, 8.667, 7.247], [4.134, 6.778, 11.224], [1.122, 0.078, 6.369], [8.059, 9.813, 6.884], [6.097, 0.625, 6.768], [2.252, 7.444, 4.568], [10.417, 3.811, 9.784], [8.052, 0.545, 1.024], [2.046, 6.798, 1.977], [0.618, 5.411, 8.451], [6.544, 5.096, 1.398], [11.171, 8.155, 8.316], [3.764, 8.686, 2.714], [5.35, 6.434, 5.633], [9.883, 4.059, 6.943], [8.443, 9.339, 0.297], [3.405, 1.832, 6.944], [4.041, 11.129, 4.791], [7.913, 5.619, 8.361], [6.094, 9.842, 2.456], [8.653, 5.898, 5.42], [0.576, 2.013, 0.248], [1.411, 2.742, 8.716], [11.107, 1.425, 4.43], [1.434, 4.423, 10.749], [10.01, 3.75, 4.388], [1.441, 8.952, 0.468], [2.234, 7.637, 9.561], [3.887, 11.05, 9.622], [10.18, 1.51, 8.108], [5.762, 4.166, 7.972], [9.494, 6.124, 2.708], [9.063, 10.805, 9.551], [3.634, 11.194, 2.158], [7.594, 8.24, 4.08], [1.168, 10.223, 9.157], [1.244, 3.338, 6.195], [3.133, 4.813, 5.063], [8.873, 1.9, 5.873], [4.24, 4.024, 10.149], [4.355, 6.268, 8.612], [10.488, 11.059, 0.755], [11.3, 8.361, 2.566], [1.542, 11.027, 3.703], [11.103, 6.735, 0.547], [11.061, 4.257, 1.536], [4.566, 9.666, 0.371], [6.223, 1.858, 2.669], [4.277, 6.215, 3.222], [8.176, 8.23, 9.241], [5.646, 4.254, 4.273], [11.237, 5.865, 5.364], [8.754, 10.063, 2.769], [3.144, 4.297, 7.684], [10.612, 10.173, 5.079], [7.001, 10.795, 4.682], [5.535, 9.422, 6.6], [8.793, 1.721, 3.226], [2.234, 3.545, 1.727], [8.952, 5.393, 0.269], [7.996, 2.863, 8.234], [7.081, 4.062, 10.297]], "Si": [[2.285, 2.899, 7.32], [4.365, 4.597, 8.693], [3.05, 0.342, 3.65], [10.181, 5.631, 1.362], [9.936, 4.934, 5.572], [3.025, 7.346, 3.2], [7.219, 4.212, 8.682], [3.814, 7.321, 9.787], [7.318, 9.727, 3.512], [6.715, 10.528, 6.31], [4.969, 10.009, 10.147], [4.562, 9.844, 1.964], [7.624, 4.428, 0.449], [1.377, 8.697, 8.631], [9.658, 2.148, 4.477], [9.308, 2.581, 7.321], [4.567, 5.39, 4.687], [9.06, 10.526, 1.231], [0.65, 4.059, 9.333], [0.477, 11.269, 4.914], [0.999, 3.5, 0.705], [0.848, 7.784, 1.357], [8.053, 9.636, 10.034], [7.659, 1.772, 2.057]]}}, "structure_relaxed_by_dft": {"cubic_cell_side_angstrom": 11.289, "positions_angstrom": {"La": [[10.141, 7.982, 4.306], [4.107, 4.787, 0.927], [5.329, 1.899, 4.961], [9.674, 1.628, 10.525], [1.375, 3.586, 3.985], [3.467, 10.791, 7.122], [10.285, 10.479, 7.551], [1.979, 6.32, 6.604], [6.495, 7.549, 7.405], [7.182, 5.993, 3.571], [1.712, 11.046, 11.28], [9.902, 6.41, 9.317]], "O": [[3.04, 1.937, 3.794], [8.164, 3.003, 1.045], [4.74, 8.56, 9.295], [6.54, 10.256, 9.945], [2.261, 8.667, 7.251], [4.126, 6.762, 11.215], [1.135, 0.09, 6.347], [8.063, 9.811, 6.88], [6.099, 0.647, 6.768], [2.264, 7.43, 4.565], [10.398, 3.805, 9.767], [8.036, 0.529, 1.028], [2.05, 6.769, 1.98], [0.621, 5.396, 8.416], [6.545, 5.083, 1.414], [11.159, 8.141, 8.245], [3.778, 8.661, 2.71], [5.276, 6.428, 5.674], [9.86, 4.064, 6.942], [8.428, 9.303, 0.311], [3.412, 1.836, 6.91], [4.047, 11.095, 4.758], [7.892, 5.609, 8.338], [6.091, 9.854, 2.448], [8.642, 5.912, 5.413], [0.57, 2.018, 0.254], [1.421, 2.73, 8.697], [11.08, 1.407, 4.389], [1.432, 4.427, 10.724], [9.979, 3.75, 4.384], [1.481, 8.923, 0.457], [2.21, 7.612, 9.541], [3.889, 11.041, 9.595], [10.173, 1.514, 8.118], [5.739, 4.152, 7.947], [9.461, 6.122, 2.696], [9.057, 10.782, 9.555], [3.614, 11.168, 2.132], [7.551, 8.23, 4.093], [1.147, 10.205, 9.152], [1.209, 3.3, 6.17], [3.114, 4.784, 5.046], [8.871, 1.885, 5.876], [4.208, 3.989, 10.124], [4.324, 6.246, 8.601], [10.483, 11.031, 0.762], [0.007, 8.359, 2.552], [1.539, 10.975, 3.686], [11.09, 6.727, 0.535], [11.042, 4.26, 1.548], [4.57, 9.634, 0.363], [6.187, 1.871, 2.643], [4.288, 6.187, 3.224], [8.167, 8.202, 9.221], [5.662, 4.251, 4.322], [11.228, 5.861, 5.357], [8.75, 10.037, 2.783], [3.123, 4.291, 7.647], [10.597, 10.139, 5.085], [7.001, 10.8, 4.679], [5.533, 9.423, 6.591], [8.749, 1.729, 3.226], [2.237, 3.553, 1.725], [8.943, 5.38, 0.248], [7.979, 2.851, 8.228], [7.04, 4.07, 10.277]], "Si": [[2.271, 2.886, 7.286], [4.338, 4.574, 8.669], [3.037, 0.334, 3.63], [10.16, 5.63, 1.351], [9.92, 4.937, 5.568], [3.037, 7.322, 3.195], [7.195, 4.202, 8.661], [3.792, 7.301, 9.777], [7.303, 9.72, 3.515], [6.72, 10.525, 6.309], [4.961, 9.989, 10.122], [4.56, 9.825, 1.951], [7.615, 4.422, 0.439], [1.375, 8.69, 8.61], [9.637, 2.142, 4.466], [9.299, 2.581, 7.321], [4.551, 5.37, 4.7], [9.055, 10.492, 1.24], [0.653, 4.048, 9.307], [0.478, 11.243, 4.896], [0.996, 3.508, 0.705], [0.864, 7.766, 1.347], [8.044, 9.603, 10.024], [7.631, 1.766, 2.042]]}}, "run_times": ["melt and quench on the learned potential PET-MAD-S 1.6 (with VASP's single points, to correct its pressure), 6 runs (97 to 102 atoms): 3,868 to 13,700 s each on 4 vCPUs (AMD EPYC, Intel Xeon).", "r²SCAN+rVV10 relaxation in VASP, 6 runs (97 to 102 atoms): 293 to 856 s each on 16 vCPUs (AMD EPYC, Intel Xeon).", "r²SCAN response to a field in VASP, 4 runs (97 atoms): 994 to 2,770 s each on 16 vCPUs (AMD EPYC, Intel Xeon).", "r²SCAN+rVV10 force constants in VASP, 4 runs (97 atoms): 568 to 845 s each on 16 vCPUs (AMD EPYC, Intel Xeon).", "r²SCAN+rVV10 elastic constants in VASP, 6 runs (97 to 102 atoms): 1,039 to 2,807 s each on 16 vCPUs (AMD EPYC, Intel Xeon).", "HSE06 levels in VASP, 4 runs (97 atoms): 199 to 332 s each on 16 vCPUs (AMD EPYC, Intel Xeon).", "r²SCAN optical spectrum in VASP, 4 runs (97 atoms): 733 to 928 s each on 16 vCPUs (AMD EPYC, Intel Xeon).", "r²SCAN response to a field in VASP (again, by damped steps, as the Born charges had missed their sum rule) (97 atoms): 2,019 s on 16 vCPUs (Intel Xeon)."]}